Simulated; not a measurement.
{"formula": "ZnB12O14(OH)10", "space_group": "P2_1/c", "property": "relaxed structure and ground state", "method": {"name": "r²SCAN0", "program": "dft", "in_general": "The crystal is relaxed with density functional theory in a plane-wave PAW code, using r²SCAN0, a hybrid of r²SCAN with a quarter of exact exchange, with spin. DFT starts from a learned potential's guess (PET-MAD or PET-OMat) where that lies near the starting structure, and from the starting structure too where the guess goes far. A few collinear magnetic orders are tried wherever a moment survives, and the relaxation keeps the starting symmetry unless such an order lowers it. All this is at 0 K, for perfectly ordered crystals, without zero-point energy, spin–orbit coupling, a Hubbard U or long-range dispersion forces. Here r²SCAN relaxes each crystal first and searches its magnetic orders. r²SCAN0 then relaxes it again on a coarser k-mesh, and its energy is corrected to the usual mesh by the change that r²SCAN shows between the two. In HSE06, where we tested it, that leaves an error of about 2 meV per atom in an insulator, and up to 20 in a metal. Where both functionals give a crystal no moments and a gap of over 0.15 eV, and r²SCAN shows that the coarser mesh displaces its structure, that is corrected in the same way."}, "structure": {"cell": {"a": 11.493, "b": 8.538, "c": 8.624, "beta": 102.48}, "sites": [["Zn", "2a", 0, 0, 0], ["H", "4e", 0.1824, 0.1188, 0.3524], ["H", "4e", 0.2095, 0.638, 0.5047], ["H", "4e", 0.2635, 0.5936, 0.0661], ["H", "4e", 0.3232, 0.2258, 0.6996], ["H", "4e", 0.4123, 0.0974, 0.9277], ["B", "4e", 0.0222, 0.2499, 0.754], ["B", "4e", 0.0846, 0.5148, 0.205], ["B", "4e", 0.1473, 0.2047, 0.5598], ["B", "4e", 0.2814, 0.0401, 0.1402], ["B", "4e", 0.3478, 0.6003, 0.8943], ["B", "4e", 0.4709, 0.5977, 0.7071], ["O", "4e", 0.0117, 0.0816, 0.7705], ["O", "4e", 0.0523, 0.2109, 0.1041], ["O", "4e", 0.0804, 0.6715, 0.2208], ["O", "4e", 0.1306, 0.2009, 0.3846], ["O", "4e", 0.1595, 0.4523, 0.1192], ["O", "4e", 0.1858, 0.534, 0.5269], ["O", "4e", 0.2646, 0.2141, 0.1196], ["O", "4e", 0.274, 0.0049, 0.3032], ["O", "4e", 0.3251, 0.6539, 0.0327], ["O", "4e", 0.3957, 0.0003, 0.1102], ["O", "4e", 0.4234, 0.1398, 0.8274], ["O", "4e", 0.4465, 0.8472, 0.3458]], "relaxed_in": "r²SCAN0", "starting_structure": "a measured one from the Crystallography Open Database", "before_relaxation": {"space_group": "P2_1/c", "cell": {"a": 11.562, "b": 8.581, "c": 8.677, "beta": 102.61}, "sites": [["Zn", "2a", 0, 0, 0], ["H", "4e", 0.1726, 0.133, 0.361], ["H", "4e", 0.201, 0.619, 0.493], ["H", "4e", 0.2822, 0.594, 0.0649], ["H", "4e", 0.3103, 0.233, 0.683], ["H", "4e", 0.4172, 0.1012, 0.911], ["B", "4e", 0.0218, 0.2497, 0.7535], ["B", "4e", 0.0848, 0.5156, 0.2047], ["B", "4e", 0.147, 0.2046, 0.5599], ["B", "4e", 0.2821, 0.0395, 0.1416], ["B", "4e", 0.3512, 0.5973, 0.8976], ["B", "4e", 0.4724, 0.596, 0.7087], ["O", "4e", 0.0118, 0.0806, 0.7706], ["O", "4e", 0.0515, 0.2113, 0.1034], ["O", "4e", 0.0814, 0.6727, 0.2213], ["O", "4e", 0.1302, 0.2005, 0.3848], ["O", "4e", 0.1601, 0.4531, 0.1195], ["O", "4e", 0.1858, 0.5353, 0.5293], ["O", "4e", 0.2643, 0.2136, 0.1195], ["O", "4e", 0.2756, 0.0048, 0.3054], ["O", "4e", 0.3314, 0.6498, 0.037], ["O", "4e", 0.3965, 0.0004, 0.111], ["O", "4e", 0.4225, 0.1394, 0.8262], ["O", "4e", 0.4498, 0.8497, 0.3487]]}}, "values": {"volume_Å3_per_atom": 8.79, "density_g_per_cm3": 2.37, "formation_energy_eV_per_atom": -2.117, "band_gap_eV": 9.04, "least_direct_gap_eV": 9.04, "magnetic_order": "none"}, "measured": ["The calculation began from the structure of COD 1562654 (Yang et al., Journal of Solid State Chemistry, 2013, doi:10.1016/j.jssc.2013.02.017)."], "notes_on_the_results": {"notes": ["Relaxed ZnB₁₂O₁₄(OH)₁₀: space group P2_1/c, 94 atoms in the primitive cell, 8.79 Å³ per atom, 2.37 g/cm³", "Neighbours: Zn has 6 O (2 at 2.04, 2 at 2.12 and 2 at 2.13 Å) [ZnO₆ octahedron, angles 83 to 97°]. H1 and H4 have 1 O at 1.00 Å, and face 1 O at 1.56 to 1.59 Å (O–H···O 174 to 176°). H2 has 1 O at 0.96 Å, and faces 1 O at 2.20 Å (O–H···O 156°). H3 and H5 have 1 O at 0.97 Å, and face 1 O at 1.82 to 1.83 Å (O–H···O 171 to 175°). B1, B3 and B4 have 4 O at 1.41 to 1.55 Å. B2, B5 and B6 have 3 O at 1.35 to 1.38 Å. O1 and O2 have 2 B at 1.38 to 1.45 Å (118 to 119° apart) and 1 Zn at 2.04 to 2.13 Å. O3, O5, O8, O10 and O12 have 2 B at 1.35 to 1.46 Å (120 to 123° apart). O4 and O7 have 1 H at 1.00 Å and 2 B at 1.48 to 1.55 Å (B–O–B 125 to 130°). O6 has 1 H at 0.96 Å, 1 B at 1.45 Å and 1 Zn at 2.12 Å (B–O–Zn 128°). O9 and O11 have 1 H at 0.97 Å and 1 B at 1.35 to 1.36 Å.", "The strongest bonds, judged by their lengths, form layers, and the shortest contact between those is H–O at 1.59 Å. Between atoms other than H it is O–O at 2.59 Å.", "DFT ends in this structure both from the starting structure and from a learned potential's guess. Those two relaxations were in r²SCAN, from whose result r²SCAN0 went on.", "Formation energy: −2.117 eV per atom, from hcp Zn (space group P6_3/mmc), H₂ molecules, α-rhombohedral B (space group R-3m) and O₂ molecules.", "Magnetism: no moments.", "r²SCAN had relaxed the crystal to 8.89 Å³ per atom.", "Band gap (r²SCAN0): 9.04 eV, direct, at Γ. The valence bands are as high at the zone-boundary point k = (0.5, 0, 0), to within 0.01 eV. On this structure r²SCAN's gap is 6.54 eV, and direct. Here k is in the reciprocal axes of the conventional cell."]}, "run_times": {"this_calculation": ["The learned potential PET-MAD, first guess at the structure, which DFT may not use (94 atoms): 59 s on 4 vCPUs (AMD EPYC).", "r²SCAN single point, 4 runs (94 atoms): from 18 s (12 k-points, spin-polarised) to 30 s (54 k-points) on 16 vCPUs, summing to 87 s.", "r²SCAN relaxation, 4 runs (94 atoms): from 18 s (12 k-points, 9 steps) to 44 s (54 k-points, 2 steps) on 16 vCPUs (AMD EPYC), summing to 1.7 min.", "r²SCAN0 relaxation (94 atoms, 6 k-points, 9 steps): 2.6 min on 32 vCPUs (Intel Xeon).", "r²SCAN single point with band energies, 2 runs (94 atoms, 12 k-points): 25 s (bands at 21 k-points) and 47 s (bands at 60 k-points) on 16 vCPUs (Intel Xeon).", "r²SCAN0 single point with band energies (94 atoms, 8 k-points, bands at 1 k-point): 52 s on 32 vCPUs (AMD EPYC).", "Together these used 3.1 vCPU-hours."]}}